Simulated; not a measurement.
{"formula": "AuZn3", "space_group": "Pm-3n", "property": "core-level shift in X-ray photoemission", "of": {"line": "Zn 2p", "reference": "zinc, in space group 194"}, "method": {"name": "r²SCAN without spin–orbit coupling, with a core electron lifted to the Fermi level on one atom in a supercell of 32 atoms, and the valence electrons relaxed (ΔSCF). Our own script subtracts the reference crystal's result", "program": "VASP 6.6.1", "known_error": "In our tests on 43 lines of metals it missed the measured shifts by 0.3 eV on average, and Pd's and Pt's in intermetallics were about 0.6 too high."}, "notes": ["A positive shift is a higher binding energy than the reference's. The initial-state part is from the level's depth in the ground state, and the screening part is positive where the hole is screened less well than in the reference. Satellites, vibrations and surfaces are left out.", "The level's depth is from the crystal's own cell, and the screening part from two runs of the supercell with the same settings, with the hole and without. There the hole's atom is a species of its own, and the others may have softer PAW files.", "The reference was calculated at its measured structure."], "caution": "The crystal's structure or ground state is in some doubt; see the notes after the results.", "values": {"binding_energy_from_the_fermi_level_eV": 1021.86, "binding_energy_shift_eV": 0.06, "initial_state_part_eV": -0.09, "screening_part_eV": 0.15, "counted_from": "the Fermi level", "reference_counted_from": "the Fermi level"}, "structure": {"cell": {"a": 7.851}, "sites": [["Au", "2a", 0, 0, 0], ["Au", "6c", 0.25, 0, 0.5], ["Zn", "24k", 0, 0.1637, 0.3001]], "relaxed_in": "r²SCAN", "starting_structure": "a measured one from the Crystallography Open Database"}, "ground_state": {"method": "r²SCAN", "program": "our DFT code", "energy_above_hull_meV_per_atom": 0, "magnetic_order": "none"}, "notes_on_the_results": {"notes": ["The remaining notes are on the crystal's structure and ground state.", "Learned potentials relaxed some other structures of this formula and put them higher, and DFT didn't calculate them, so one may still be lower."]}, "run_times": {"this_property": ["VASP, r²SCAN ground state with its core levels, 2 runs: 24 s (2 atoms, 8,750 k-points) and 12 min (32 atoms, 256 k-points) on 16 vCPUs (AMD EPYC).", "VASP, r²SCAN ΔSCF core-level binding energy from a ground state and a core-hole run, 2 runs: 4.3 min (36 atoms, 4×4×4 k-mesh) and 6.0 min (32 atoms, 54 k-points) on 16 vCPUs (AMD EPYC).", "Together these used 6.2 vCPU-hours.", "Its runs, timed or not, include those on its reference."]}}